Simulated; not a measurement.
{"formula": "NiP2", "space_group": "C2/c", "property": "dielectric response", "method": {"name": "r²SCAN perturbation theory, at 0 K", "program": "dft", "known_error": "In our tests against measurements, in r²SCAN, electronic permittivities over 5, in transition metals' compounds, were typically 16% too high (12 crystals), and static ones from 20 to 40 were 16% off (20, mostly measured at room temperature)."}, "notes": ["In our tests on crystals that have gaps under 1.5 eV and no Pb or Bi, the electronic permittivity was up to 40% off.", "The indices and the reflectance, at normal incidence, hold well below the gap and above the vibrations, and the polarisability is by Clausius and Mossotti's relation. A single permittivity is a mean over directions, and the single index and the reflectance follow from the mean electronic permittivity. The principal indices are listed lowest first, and the birefringence is their spread.", "Tensors have x along a and y in the plane of a and b, and a Born tensor is that of the atom at its site's listed position, with a row for each direction of the field.", "The listed frequencies are harmonic, at Γ and transverse, with each degenerate set given once. Stability away from Γ wasn't calculated.", "The remaining notes are on the crystal's structure and ground state.", "A real form can lie above another if it is made at high pressure or temperature. DFT can also misrank two forms, as r²SCAN puts rutile above anatase, and hcp Co above bcc."], "caution": "Some of these results are doubtful; see the notes after them.", "values": {"static_permittivity": 24.0, "electronic_permittivity": 21.8, "ionic_permittivity": 2.21, "refractive_index": 4.67, "principal_refractive_indices": [4.302, 4.345, 5.302], "birefringence": 1.001, "reflectance_below_the_gap": 0.419, "electronic_polarisability_Å3_per_formula_unit": 9.2, "static_permittivity_tensor": [[27.9, 0, 1.7], [0, 22.6, 0], [1.7, 0, 21.6]], "electronic_permittivity_tensor": [[27.3, 0, 2.7], [0, 18.9, 0], [2.7, 0, 19.3]], "born_charges_e": [{"site": "Ni", "mean": -2.04, "tensor": [[-0.97, -0.21, 1.01], [0.22, -2.88, 0.31], [1.27, -0.19, -2.25]]}, {"site": "P", "mean": 1.02, "tensor": [[0.49, -0.12, -0.5], [-0.05, 1.44, 0.37], [-0.64, 0.48, 1.13]]}], "infrared_active_frequencies_cm-1": [120, 188, 248, 256, 326, 336, 407, 411, 416], "permittivity_that_each_adds": [0.47, 0.01, 0.22, 0.06, 0.4, 0.42, 0.31, 0.21, 0.1], "other_optical_frequencies_cm-1": [216, 372, 427, 444, 464, 470], "highest_polar_longitudinal_frequency_cm-1": 424}, "structure": {"cell": {"a": 6.472, "b": 5.574, "c": 5.596, "beta": 119.16}, "sites": [["Ni", "4c", 0.25, 0.25, 0], ["P", "8f", 0.1953, 0.115, 0.3332]], "relaxed_in": "r²SCAN", "starting_structure": "a measured one from the Crystallography Open Database"}, "ground_state": {"method": "r²SCAN", "program": "dft", "energy_above_hull_meV_per_atom": 20, "magnetic_order": "none"}, "notes_on_the_results": {"notes": ["The k-mesh may be coarse for the vibrations. It wasn't refined further, since a small error in their forces would change the static permittivity by under 4%.", "The least direct gap is only 0.54 eV in r²SCAN, whose gaps are usually too narrow, so the electronic permittivity and the figures that follow from it may be too large. In our tests r²SCAN's ε∞ was 7% above measurement in GaAs, but 29% in Cu₂O, whose band edge has d states.", "Of the 2.21 that the ions add to the mean permittivity, 0.47 comes from the vibration at 120 cm⁻¹ (kinetic energy 97% Ni), 0.42 from that at 336 cm⁻¹ (50% Ni and 50% P) and 0.40 from that at 326 cm⁻¹ (62% P and 38% Ni). The polar vibrations' mean frequency, weighted by what each adds and taken over inverse squares, is 213 cm⁻¹.", "The lowest optical vibration's kinetic energy is 97% Ni, and the highest one's 100% P.", "The structure's symmetry forbids piezoelectricity.", "The remaining notes are on the crystal's structure and ground state.", "The crystal lies 20 meV per atom above another structure of this formula, one built by analogy with a form of CoP₂, in space group Pnnm.", "In r²SCAN, a gap as narrow as this crystal's is often half the real one, or less."]}, "run_times": {"this_property": ["r²SCAN DFPT Γ-point phonons, permittivity and Born charges with their ground state (6 atoms, 441 k-points, further k-points of its own for the field's response): 53 s on 16 vCPUs (AMD EPYC)."]}}